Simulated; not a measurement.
{"formula": "LiPb2US5", "space_group": "Cmc2_1", "property": "altermagnetism and spin splitting", "method": {"name": "r²SCAN+rVV10", "program": "dft", "known_error": "Its classing of a given order agreed with a second analysis for all 137 antiferromagnets in our tests, so it is as sure as the calculated order and structure."}, "notes": ["The values leave out spin–orbit coupling.", "The remaining notes are on the crystal's structure and ground state.", "A partly filled 5f shell has several states in r²SCAN, and a calculation can end in one that is up to 0.1 eV per atom above the lowest, with another gap and another ranking of the magnetic orders.", "The moments on uranium are the spins alone, without the orbital moment, which opposes the spin and is usually as large or larger. The real moments on uranium, and their order, may be quite different, or they may vanish.", "r²SCAN puts the filled 5f levels of uranium too high and the empty ones too low, so the real gap may be much wider than r²SCAN's.", "With spin–orbit coupling a gap in r²SCAN+rVV10 is usually too narrow, so it needn't be nearer the real one than the gap without.", "r²SCAN+rVV10 can choose the wrong magnetic order, or give one to a crystal that really has none."], "caution": "The crystal's structure or ground state is in some doubt; see the notes after the results.", "values": {"is_altermagnet": false, "largest_spin_moment_within_a_sphere_μB": 1.19, "best_other_order_less_best_altermagnet_meV_per_magnetic_atom": -5.1}, "structure": {"cell": {"a": 4.018, "b": 17.059, "c": 12.641}, "sites": [["Li", "4a", 0, 0.0581, 0], ["Pb", "4a", 0, 0.3911, 0.157], ["Pb", "4a", 0, 0.4099, 0.7962], ["U", "4a", 0, 0.2835, 0.4283], ["S", "4a", 0, 0.0026, 0.1715], ["S", "4a", 0, 0.1323, 0.4537], ["S", "4a", 0, 0.2005, 0.06], ["S", "4a", 0, 0.2317, 0.7912], ["S", "4a", 0, 0.4317, 0.3938]], "relaxed_in": "r²SCAN+rVV10", "starting_structure": "a calculated one from the Alexandria database"}, "ground_state": {"method": "r²SCAN+rVV10", "program": "dft", "energy_above_hull_meV_per_atom": 32, "magnetic_order": "antiferromagnetic"}, "notes_on_the_results": {"notes": ["In the calculated order, spins are opposed in all of the U–U pairs at 4.02 Å. The real crystal's pattern can be another.", "It isn't an altermagnet, since a translation takes one spin's atoms to the other's, which makes the two spins' bands the same at every k-point. Of the orders that were searched, the best altermagnet lies 5.1 meV per U higher. That compares the best order of each sort on the structure and k-points of the search's rougher runs, and so leaves out what each gains by relaxing.", "The remaining notes are on the crystal's structure and ground state.", "The ground state's band edges weren't searched for again with spin–orbit coupling, so its gap with that may be too wide."]}}